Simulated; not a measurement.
{"formula": "CeCo3B2", "space_group": "P6/mmm", "property": "relaxed structure and ground state", "method": {"name": "revPBE+D3", "program": "dft", "in_general": "The crystal is relaxed with density functional theory in a plane-wave PAW code, using revPBE+D3, with spin. That is revPBE, a GGA functional, with the D3(BJ) correction for dispersion forces. DFT starts from a learned potential's guess (PET-MAD or PET-OMat) where that lies near the starting structure, and from the starting structure too where the guess goes far. A few collinear magnetic orders are tried wherever a moment survives, and the relaxation keeps the starting symmetry unless such an order lowers it. All this is at 0 K, for perfectly ordered crystals, without zero-point energy, spin–orbit coupling or a Hubbard U."}, "notes": ["Ce's 4f electrons are in the valence. Functionals often place such levels poorly, and we haven't tested revPBE+D3 on them."], "values": {"volume_Å3_per_atom": 10.63, "density_g_per_cm3": 8.81, "formation_energy_eV_per_atom": -0.538, "band_gap_eV": 0.0, "magnetic_order": "none"}, "structure": {"cell": {"a": 4.976, "c": 2.975}, "sites": [["Ce", "1a", 0, 0, 0], ["Co", "3g", 0.5, 0, 0.5], ["B", "2c", "1/3", "2/3", 0]], "relaxed_in": "revPBE+D3", "starting_structure": "a measured one from the Crystallography Open Database", "before_relaxation": {"space_group": "P6/mmm", "cell": {"a": 5.061, "c": 3.038}, "sites": [["Ce", "1a", 0, 0, 0], ["Co", "3g", 0.5, 0, 0.5], ["B", "2c", "1/3", "2/3", 0]]}}, "measured": ["Measured at an unlisted temperature: a = 5.061 Å and c = 3.038 Å (Monatshefte für Chemie 104, 1623, 1973; COD 1510931). The relaxed volume is 5.3% smaller."], "notes_on_the_results": {"notes": ["Relaxed CeCo₃B₂: space group P6/mmm, 6 atoms in the primitive cell, 10.63 Å³ per atom, 8.81 g/cm³", "Neighbours: Ce has 6 B at 2.87 Å, 12 Co at 2.90 Å and 2 Ce at 2.98 Å. Co has 4 B at 2.07 Å, 4 Co at 2.49 Å and 4 Ce at 2.90 Å. B has 6 Co at 2.07 Å and 3 Ce at 2.87 Å [BCo₆Ce₃ tricapped trigonal prism].", "Formation energy: −0.538 eV per atom, from fcc Ce (space group Fm-3m), ferromagnetic hcp Co (space group P6_3/mmc) and α-rhombohedral B (space group R-3m).", "Magnetism: no moments. No lower state came from starting with parallel or opposed spins.", "Band gap (revPBE+D3): none, so it is a metal. The density of states at the Fermi level, averaged over about 0.1 eV, is 0.44 per eV per atom."]}, "run_times": {"this_calculation": ["revPBE+D3 single point, 15 runs: from 2 s (6 atoms, 588 k-points, light settings) to 2.7 min (12 atoms, 288 k-points, spin-polarised, light settings) on 4 vCPUs, summing to 7.3 min.", "revPBE+D3 relaxation, 2 runs (6 atoms): 14 s (1,700 k-points, 4 steps) and 29 s (768 k-points, 6 steps) on 4 vCPUs.", "revPBE+D3 single point with band energies (6 atoms, 832 k-points, bands at 272 k-points): 8 s on 4 vCPUs (AMD EPYC).", "s-dftd3, D3 dispersion energies at several volumes (6 atoms): 1 s on 4 vCPUs (Intel Xeon).", "Together these used 33 vCPU-minutes."]}}